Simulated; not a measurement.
{"formula": "ScVO4", "space_group": "I4_1/amd", "property": "point defect", "of": {"defect": "interstitial Sc"}, "method": {"name": "r²SCAN supercell at one k-point, searched from several starting structures in PBEsol, relaxed in VASP, given its energies by single points in our DFT code, corrected for its size, and set against HSE06's band edges, with VASP's changes of energy in a larger supercell of 192 atoms", "program": "VASP 6.6.1 for the supercells' structures, with our DFT code for their energies, our DFT code for the band edges and the permittivity, and pydefect 0.10.1 for the correction", "known_error": "This sort of defect wasn't checked systematically, but donors' levels deeper than 0.1 eV were 0.4 eV from measured ones on average, and anion vacancies' 0.6 eV; formation energies were 0.5 eV off for Schottky and Frenkel pairs, nearly all in halides, and a like calculation of neutral oxygen vacancies was 0.8 eV off; those tests had no larger supercell. All those tests but the oxygen vacancies' had VASP's energies for the supercells, and not our DFT code's. The cells weren't relaxed again in our DFT code, which would usually change the energies only slightly. A capture's relaxation and emission peak are more sensitive to that."}, "notes": ["Charges from +3 to +1 were calculated, in a supercell of 72 atoms whose images lie 9.6 Å apart. There, at one mean-value k-point, away from Γ, VASP relaxed twelve defect structures with PBEsol, and then, with r²SCAN, the best at each charge that the defect held. A relaxation stops, often at its first step in the second functional, once it is predicted to gain under 4 meV more in the first or 8 meV in the second, and that gain is counted. One that runs out of steps may have up to 50 meV left. The size correction (after Kumagai and Oba) uses a static permittivity of 13 to 28 by axis.", "Where Sc has a partly filled d or f shell, its levels are less sure, since r²SCAN misplaces such a shell.", "The remaining notes are on the crystal's structure and ground state.", "In our tests on thirteen oxides of pentavalent V, the gap in r²SCAN was from 13% narrower than the measured one to 30% wider, and more often wider."], "caution": "Some of these results are doubtful; see the notes after them.", "values": {"host_band_gap_eV": 4.16, "stable_charges": [3, 2, 1, 0], "further_charges_may_be_stable": true, "transition_levels": [{"charges": "+3/+2", "above_valence_band_eV": 2.89, "below_conduction_band_eV": 1.28}, {"charges": "+2/+1", "above_valence_band_eV": 3.26, "below_conduction_band_eV": 0.91}, {"charges": "+1/0", "above_valence_band_eV": null, "below_conduction_band_eV": null}], "formation_energy_with_fermi_level_at_valence_band_top_eV": {"+3": -5.51, "+2": -2.62, "+1": 0.64, "0": null}, "formation_energy_with_fermi_level_in_mid_gap_eV": 0.74, "growth_for_these_energies": {"favours_the_defect": "most", "chemical_potentials_from_elements_at_0_K_eV": {"Sc": -5.98}, "in_equilibrium_with": ["solid Sc₂O₃ from the Materials Project", "solid V₄O₇ from the Materials Project"]}, "opposite_growth": {"chemical_potentials_from_elements_at_0_K_eV": {"Sc": -8.49}, "in_equilibrium_with": ["O₂ gas at 1000 K and 1 bar", "solid ScV₃O₉ from Alexandria"], "adds_to_formation_energy_eV": 2.51}, "unpaired_electrons": {"+3": 0, "+2": 1, "+1": 2}, "capture_of_a_carrier": {"charge_before": 2, "captures": "hole", "zero_phonon_line_eV": 2.89, "relaxation_energy_eV": null, "mean_phonon_energy_meV": null, "huang_rhys_factor": null, "classical_barrier_to_nonradiative_capture_eV": null, "emission_peak_if_radiative_eV": null, "emission_width_at_300_K_eV": null}}, "structure": {"origin_choice": 2, "cell": {"a": 6.781, "c": 6.116}, "sites": [["Sc", "4a", 0, 0.75, 0.125], ["V", "4b", 0, 0.25, 0.375], ["O", "16h", 0, 0.0571, 0.197]], "relaxed_in": "r²SCAN", "starting_structure": "a measured one from the Crystallography Open Database"}, "ground_state": {"method": "r²SCAN", "program": "our DFT code", "energy_above_hull_meV_per_atom": 0, "magnetic_order": "none"}, "notes_on_the_results": {"notes": ["Aligned by the mean electrostatic potential, HSE06's valence-band top lies 0.65 eV below r²SCAN's, and its conduction-band bottom 0.53 eV above r²SCAN's, whose gap is 2.99 eV with the supercell's settings. Unless it is said below, a deep level stays put while those edges move, so its depth changes by that edge's shift.", "The formation energies and levels are from single points in our DFT code with r²SCAN, at the same k-point, on the structures that VASP relaxed: the perfect cell's and the defect's at charges of +3, +2 and +1. The elements' energies are our DFT code's too, as the chemical potentials are. The structures, the spins, the orbitals that decide which states count, the band masses, the changes in the larger supercell and the relaxation that follows a capture are VASP's. So are r²SCAN's own gap and band edges above.", "With r²SCAN, VASP also relaxed the states that are stable or nearly so in a larger supercell, of 192 atoms whose images lie 13.6 Å apart, and corrected them likewise. That changed their energies by +0.03 eV at +3, −0.11 eV at +2 and +0.01 eV at +1. The results include those changes, while the structures, the relaxation that follows a capture and any other state's energy are the first cell's. Counting from the valence-band top, the first cell alone gave (+3/+2) at 3.02 eV; (+2/+1) at 3.14 eV; (+1/0) not settled. A still larger cell might move (+3/+2) and (+2/+1) by up to as much again, either way.", "The level (+1/0) isn't given: a further electron may well be held like the one before it, but this method can't show how deeply. It isn't known whether the defect can turn negative.", "At a charge of +3, it has 6 O at 2.01 to 2.16 Å. At a charge of +2, with one unpaired electron and 75% of the atoms' spin on two V, it has 6 O at 2.01 to 2.13 Å. At a charge of +1, with two unpaired electrons and 82% of the atoms' spin on two V, it has 6 O at 2.02 to 2.13 Å.", "From its element at 0 K, whatever else that would form, it costs 5.98 eV less.", "At a charge of +2 the defect can capture a hole from the valence-band top, which frees 2.89 eV. The energy that the atoms then give to phonons is too sensitive to the small forces that were left on the initial structure, so it isn't given, and nor is what follows from it. Any error in HSE06's gap passes into these energies.", "These numbers aren't settled, and are only for information. With the Fermi level at the valence-band top, the formation energy came out at 4.74 eV or less at a charge of 0. A bound isn't a run's energy, but that of the next charge with a weakly bound carrier added.", "O₂ is taken as no richer than at 1000 K and 1 bar, and all else is at 0 K. With the Fermi level less than 1.84 eV above the valence-band top its energy is below zero, so it would form until it had pushed the Fermi level back.", "The size correction reaches 1.6 eV in the first supercell, so the energy at a charge of +3 is less sure. Each charge's spin was chosen in PBEsol, at a k-point that splits degenerate levels, so a higher one may be the true one. Only its likeliest places were calculated, so a lower one may have been missed. Only the nearest neighbours are listed, so longer bonds may be left out. In such a compound of V, HSE06's gap may be too wide as well as too narrow, and the levels' depths err with it. The edges' error also passes into the formation energies of charged states, and of those with a shallow or localised carrier."]}, "run_times": {"this_property": ["Our DFT code, r²SCAN single point, 5 runs: from 4 s (12 atoms, 4×4×4 k-mesh) to 60 s (73 atoms, 1 k-point, spin-polarised, charged cell) on 4 vCPUs (Intel Xeon), summing to 3.2 min.", "Our DFT code, HSE06 single point (12 atoms, 32 k-points): 7 s on 16 vCPUs (AMD EPYC).", "Our DFT code, r²SCAN single point with band energies (12 atoms, 5×5×5 k-mesh, bands at 4 k-points): 4 s on 4 vCPUs (Intel Xeon).", "Our DFT code, r²SCAN DFPT Γ-point phonons, permittivity and Born charges with their ground state (12 atoms, 4×4×4 k-mesh, further k-points of its own for the field's response): 4 s on one H100 GPU.", "pydefect, finite-size charge corrections, 20 runs: 2 to 13 s each on 4 vCPUs, summing to 63 s.", "Its runs, timed or not, include those on the perfect crystal, and any on an element, but not those behind its hull of competing phases."]}}